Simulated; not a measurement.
{"formula": "PbFe2(AsO4)2(OH)2", "space_group": "C2/m", "property": "Bader charges", "method": {"name": "r²SCAN+U (U = 2.5 eV on Fe), with Bader's analysis of the density", "program": "our DFT code", "known_error": "In our tests on over 100 crystals, our DFT code's and VASP's mean charges of an element differed by 0.01 e in the median, and by about 0.3 e at most, in perchlorates, where our DFT code's match a calculation with all the electrons."}, "notes": ["Sites are numbered by element in the order of the structure's list, and are given only where an element's atoms differ by 0.05 e or more.", "A Bader charge is not an oxidation state: in a salt it's usually smaller, and in an alloy it also counts how the atoms share the space.", "Our own script averages the atoms' charges, and gives any maximum of the density on a bond between two like atoms of a non-metal or metalloid to those atoms.", "The values leave out spin–orbit coupling.", "The remaining notes are on the crystal's structure and ground state.", "In our tests on oxides, the gap in r²SCAN with a U missed measured ones by 0.5 eV on average, and was about as often too wide as too narrow.", "r²SCAN+U can choose the wrong magnetic order, or give one to a crystal that really has none."], "structure": {"cell": {"a": 9.109, "b": 6.23, "c": 7.624, "beta": 114.01}, "sites": [["Pb", "2a", 0, 0, 0], ["Fe", "4f", 0.25, 0.25, 0.5], ["H", "4i", 0.2156, 0, 0.7383], ["As", "4i", 0.4194, 0, 0.2155], ["O", "4i", 0.1776, 0, 0.5983], ["O", "4i", 0.283, 0, 0.991], ["O", "4i", 0.3121, 0, 0.3591], ["O", "8j", 0.0353, 0.2761, 0.269]], "relaxed_in": "r²SCAN+U (U = 2.5 eV on Fe)", "starting_structure": "a measured one from the Crystallography Open Database"}, "values": {"mean_charges_e": {"Pb": 1.54, "Fe": 2.0, "H": 0.63, "As": 2.81, "O": -1.24}, "charges_of_unlike_sites_e": {"O1": -1.23, "O2": -1.23, "O3": -1.28, "O4": -1.23}, "mean_basin_volumes_Å3": {"Pb": 21.2, "Fe": 7.8, "H": 1.6, "As": 7.7, "O": 14.2}}, "ground_state": {"method": "r²SCAN+U", "program": "our DFT code", "energy_above_hull_meV_per_atom": 6, "magnetic_order": "antiferromagnetic"}, "run_times": {"this_property": ["Our DFT code, r²SCAN+U single point with Bader charges (34 atoms, 100 k-points, spin-polarised): 37 s on 16 vCPUs (AMD EPYC)."]}}